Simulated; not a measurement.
{"formula": "Cd4ZnO5", "space_group": "R3m", "property": "surface energy and band edges", "of": {"face": "(1 0 -1 1)", "terminations": ["O, with Zn at 0.13 Å beneath it as cut", "Cd, with O at 0.15 Å, Cd at 0.59 Å, O at 0.74 Å, Cd at 1.21 Å, O at 1.37 Å and Cd at 1.80 Å beneath it as cut"]}, "method": {"name": "r²SCAN on a slab", "program": "dft"}, "notes": ["The cut breaks 11.8 Cd–O (2.18 Å) and 2.0 Zn–O (2.08 Å) bonds per nm², for the two new faces together.", "The slab's two sides differ, so its energy and stress are their means, and any pair of numbers is in the order of the terminations.", "The slab is bare and stoichiometric. A learned potential (PET-OMat) chose its cut and starting positions, from which r²SCAN relaxed it, with its middle held.", "The remaining notes are on the crystal's structure and ground state.", "The gap of an oxide of Zn, Cd, In or tetravalent Sn in r²SCAN is often half the real one."], "caution": "Some of these results are doubtful; see the notes after them.", "structure": {"cell": {"a": 3.489, "c": 43.648}, "sites": [["Cd", "3a", 0, 0, 0], ["Cd", "3a", 0, 0, 0.1951], ["Cd", "3a", 0, 0, 0.4025], ["Cd", "3a", 0, 0, 0.5975], ["Zn", "3a", 0, 0, 0.7985], ["O", "3a", 0, 0, 0.0499], ["O", "3a", 0, 0, 0.245], ["O", "3a", 0, 0, 0.4529], ["O", "3a", 0, 0, 0.6475], ["O", "3a", 0, 0, 0.8428]], "relaxed_in": "r²SCAN", "starting_structure": "a calculated one from the Alexandria database", "slab": {"atoms": 60, "thickness_A": 18.1, "surface_cell": {"a": 3.49, "b": 14.69, "gamma": 96.8}}}, "values": {"mean_surface_energy_J_per_m2": null, "ionisation_energy_eV": null, "electron_affinity_eV": null}, "ground_state": {"method": "r²SCAN", "program": "dft", "energy_above_hull_meV_per_atom": 110, "magnetic_order": "none"}, "notes_on_the_results": {"notes": ["More than 3.5 Å below the face, neighbouring atoms move 0.7 Å against each other as the slab relaxes, so it may no longer be a piece of this crystal. So its figures are unreliable, and none is given as a value."], "on_the_method": {"known_error": "None applies, since it gives no value."}}, "run_times": {"this_property": ["The learned potential PET-OMat, first guess at the structure, which DFT may not use (10 atoms): 7 s on 4 vCPUs (Intel Xeon).", "The learned potential PET-OMat, screening and relaxations of candidate slabs, 4 runs (at most 128 atoms): from 1.8 min (1 face) to 4.6 min (14 faces) on 16 vCPUs, summing to 14 min.", "r²SCAN relaxation in a fixed cell, 5 runs (cell with vacuum): from 40 s (60 atoms, 8 k-points, 4 steps) to 4.4 min (60 atoms, 33 k-points, 10 steps) on 16 vCPUs (AMD EPYC), summing to 8.8 min.", "r²SCAN single point, 5 runs: from 20 s (10 atoms, 200 k-points) to 4.2 min (60 atoms, 10 k-points, cell with vacuum) on 4 vCPUs, summing to 8.4 min.", "r²SCAN single point, 19 runs: from 18 s (20 atoms, 120 k-points) to 7.5 min (120 atoms, 32 k-points, cell with vacuum) on 16 vCPUs (AMD EPYC), summing to 39 min.", "r²SCAN single point with band energies, 2 runs (cell with vacuum): 2.7 min (90 atoms, 10 k-points, bands at 17 k-points) and 4.3 min (60 atoms, 64 k-points, bands at 29 k-points) on 16 vCPUs (AMD EPYC).", "r²SCAN single point with band energies, 2 runs (10 atoms, bands at 1 k-point): 10 s (121 k-points) and 13 s (169 k-points) on 4 vCPUs (AMD EPYC).", "HSE06 single point (10 atoms, 121 k-points): 18 s on 16 vCPUs (Intel Xeon 6975P-C).", "HSE06 single point (60 atoms, 6 k-points, cell with vacuum): 4.3 min on 16 vCPUs (AMD EPYC).", "Together these used 20 vCPU-hours.", "These runs were for 6 cuts of its faces together."]}}